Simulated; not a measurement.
{"material": "amorphous AlBO₃ on InGaAs₂", "family": "amorphous insulators on silicon, germanium and other cubic channels", "design": {"channel": "InGaAs2", "host": "Al", "guest": "B", "share": 0.5, "nitrogen": 0}, "what": "one cell of amorphous AlBO₃", "formula": "Al26B26O78", "method": "Quenched from the melt with the learned potential PET-MAD, which also gave the vibrations, and relaxed with its cell in r²SCAN (our DFT code). The gap with vibrations is from one snapshot, so its difference from the gap at rest is noisy. A gap is at Γ. It passes over one filled level for every 20 anions, and up to as many empty ones that are spread over fewer than ten atoms. The optical permittivity is from r²SCAN in VASP.", "check_against_measurements": {"summary": "This method failed its check, against internal photoemission from one group on 12 channels and photoemission from seven groups on silicon. Between channels, a change in the insulator's conduction edge over the channel's valence edge was 0.68 eV off (root mean square), where 0.5 was allowed and predicting no change gives 0.70. A change of insulator was 0.69 eV off for electrons, against 0.64, and 0.87 for holes, against 0.92. Without silica, both were about twice as far off as predicting no change. Against internal photoemission, the conduction edges of insulators other than silica lay 0.5 eV too low on silicon, on average, and 0.5 eV too high on germanium. Barriers for holes were 0.7 eV too high on average, and Al₂O₃'s and HfO₂'s on silicon 0.9 to 2.3 eV too high. Nine of the alloy channels weren't compared, SiGe among them. The channel's gap, which the barrier for electrons subtracts, is unchecked, as are the density, the permittivity and the bonds.", "properties": {}}, "caveats": ["By our own rule, a cell is partly crystallised if its cations' strongest Bragg peak is over half a perfect crystal's. Glassy ones have 0.15 to 0.4 of it, and some lie between.", "The hybrid's gaps of these glasses can miss those of real films by about 2 eV either way. Silica's is 9.9 eV against a measured 8.9 (Afanas'ev and Stesmans, 2000)."], "quench_ps": 14.1, "partly_crystallised": false, "density_g_cm3": 2.282, "optical_permittivity_zz": 2.299, "gap_ev": {"r2scan": 5.107, "hse06": 6.227, "dielectric_dependent_pbe0": 8.835, "dielectric_dependent_pbe0_with_vibrations": 8.481}, "cations": {"Al": {"anions_around": 4.308, "median_bond_angstrom": 1.791}, "B": {"anions_around": 3.115, "median_bond_angstrom": 1.371}}, "largest_force_left_ev_angstrom": 0.02, "structure_from_learned_potential": {"lattice_angstrom": [[11.772, 0.0, 0.0], [0.0, 11.772, 0.0], [0.0, 0.0, 11.772]], "sites_fractional": [["O", 0.3949, 0.8107, 0.8047], ["Al", 0.6581, 0.7043, 0.9503], ["Al", 0.239, 0.2449, 0.613], ["O", 0.7223, 0.2941, 0.693], ["O", 0.7034, 0.8462, 0.6436], ["O", 0.7508, 0.9491, 0.4489], ["O", 0.8241, 0.3407, 0.4756], ["O", 0.2884, 0.7516, 0.3823], ["Al", 0.5829, 0.2801, 0.9953], ["O", 0.0002, 0.0278, 0.3475], ["Al", 0.9755, 0.7867, 0.6574], ["O", 0.7125, 0.3606, 0.0214], ["O", 0.8659, 0.696, 0.5925], ["B", 0.3093, 0.0393, 0.715], ["O", 0.5881, 0.9901, 0.5647], ["O", 0.0859, 0.3784, 0.4446], ["O", 0.2348, 0.1059, 0.3097], ["O", 0.4481, 0.4383, 0.2639], ["Al", 0.0558, 0.1523, 0.9906], ["O", 0.9553, 0.2384, 0.3043], ["O", 0.2281, 0.5966, 0.5424], ["O", 0.1454, 0.3556, 0.2495], ["B", 0.8312, 0.5856, 0.5925], ["O", 0.2312, 0.6318, 0.8187], ["O", 0.6809, 0.73, 0.4378], ["Al", 0.6844, 0.4451, 0.8968], ["O", 0.8971, 0.5637, 0.031], ["O", 0.8002, 0.1766, 0.942], ["Al", 0.4868, 0.6862, 0.1561], ["B", 0.7217, 0.001, 0.1305], ["Al", 0.9137, 0.1022, 0.2447], ["B", 0.9662, 0.4991, 0.0952], ["O", 0.6354, 0.5773, 0.8897], ["O", 0.4132, 0.9444, 0.0026], ["B", 0.4605, 0.448, 0.137], ["O", 0.0492, 0.5482, 0.1636], ["Al", 0.2194, 0.8027, 0.5137], ["B", 0.0519, 0.1591, 0.6233], ["O", 0.5479, 0.142, 0.9964], ["Al", 0.0426, 0.2804, 0.1746], ["O", 0.6274, 0.8263, 0.8605], ["O", 0.6116, 0.9736, 0.1545], ["B", 0.1572, 0.5512, 0.7884], ["Al", 0.7963, 0.2312, 0.5845], ["B", 0.7642, 0.4402, 0.4557], ["O", 0.3265, 0.1472, 0.6798], ["O", 0.9252, 0.8925, 0.5663], ["B", 0.6196, 0.267, 0.7428], ["O", 0.424, 0.5293, 0.4358], ["Al", 0.4763, 0.1039, 0.6052], ["O", 0.0004, 0.271, 0.914], ["O", 0.143, 0.1542, 0.525], ["O", 0.4044, 0.9776, 0.6855], ["B", 0.3654, 0.8285, 0.3191], ["O", 0.9433, 0.3838, 0.6988], ["Al", 0.8555, 0.3102, 0.971], ["B", 0.8701, 0.7492, 0.2745], ["Al", 0.3125, 0.4776, 0.5253], ["B", 0.8904, 0.677, 0.0003], ["B", 0.3548, 0.4894, 0.3299], ["O", 0.1297, 0.6954, 0.2791], ["B", 0.4021, 0.8478, 0.6858], ["O", 0.139, 0.9178, 0.4583], ["O", 0.0425, 0.0595, 0.6891], ["O", 0.5485, 0.1908, 0.6986], ["O", 0.7924, 0.7317, 0.9989], ["O", 0.8285, 0.4213, 0.8574], ["O", 0.0724, 0.047, 0.8912], ["O", 0.7692, 0.0199, 0.8202], ["Al", 0.7903, 0.815, 0.5088], ["B", 0.1066, 0.0367, 0.7838], ["O", 0.7131, 0.1381, 0.5106], ["O", 0.7606, 0.7218, 0.2497], ["O", 0.1117, 0.247, 0.6934], ["O", 0.3817, 0.927, 0.3706], ["Al", 0.3855, 0.0742, 0.3448], ["O", 0.6633, 0.4402, 0.4038], ["O", 0.2343, 0.9895, 0.0877], ["O", 0.5949, 0.3297, 0.8437], ["O", 0.4864, 0.3559, 0.0798], ["O", 0.5804, 0.6443, 0.281], ["O", 0.2445, 0.8343, 0.9594], ["O", 0.4514, 0.5551, 0.1021], ["O", 0.4236, 0.136, 0.4702], ["O", 0.4021, 0.7883, 0.2203], ["B", 0.5944, 0.8796, 0.6122], ["O", 0.9002, 0.7963, 0.3759], ["B", 0.6916, 0.0275, 0.5024], ["O", 0.9883, 0.7269, 0.9527], ["Al", 0.258, 0.1157, 0.158], ["Al", 0.7483, 0.8797, 0.7889], ["O", 0.7598, 0.9937, 0.0191], ["O", 0.1638, 0.2081, 0.0869], ["Al", 0.1374, 0.0606, 0.4082], ["O", 0.309, 0.3693, 0.6154], ["O", 0.8857, 0.8074, 0.791], ["O", 0.2954, 0.5774, 0.2731], ["O", 0.538, 0.7485, 0.032], ["O", 0.7928, 0.03, 0.2173], ["B", 0.0452, 0.653, 0.2101], ["Al", 0.5006, 0.0442, 0.0901], ["Al", 0.0512, 0.3423, 0.7927], ["O", 0.9521, 0.3825, 0.0954], ["B", 0.2373, 0.6676, 0.3087], ["O", 0.2187, 0.9934, 0.7673], ["Al", 0.9857, 0.9052, 0.4331], ["Al", 0.2392, 0.7796, 0.8197], ["Al", 0.4873, 0.8396, 0.92], ["O", 0.9697, 0.1518, 0.1146], ["O", 0.0914, 0.7314, 0.5649], ["O", 0.2933, 0.8112, 0.6406], ["B", 0.1345, 0.6266, 0.6011], ["Al", 0.9655, 0.2934, 0.4426], ["O", 0.8058, 0.5316, 0.6917], ["O", 0.1394, 0.4504, 0.8378], ["B", 0.1615, 0.3824, 0.3567], ["O", 0.0856, 0.5759, 0.6907], ["B", 0.8581, 0.4414, 0.745], ["O", 0.4079, 0.1041, 0.1954], ["B", 0.6759, 0.7058, 0.3286], ["O", 0.077, 0.8035, 0.7831], ["Al", 0.5496, 0.5144, 0.3558], ["B", 0.9841, 0.784, 0.8543], ["O", 0.951, 0.72, 0.196], ["O", 0.948, 0.1959, 0.5632], ["B", 0.2908, 0.9208, 0.0163], ["B", 0.7753, 0.0659, 0.9275], ["O", 0.5035, 0.8141, 0.6295], ["O", 0.8166, 0.5389, 0.4871], ["O", 0.2734, 0.4157, 0.3884]]}, "structure_after_r2scan": {"lattice_angstrom": [[11.569, -0.039, -0.271], [-0.039, 12.38, -0.067], [-0.271, -0.067, 11.337]], "sites_fractional": [["O", 0.4048, 0.8115, 0.8096], ["Al", 0.6601, 0.6989, 0.9579], ["Al", 0.2514, 0.2434, 0.6172], ["O", 0.7139, 0.3046, 0.6749], ["O", 0.7037, 0.8371, 0.6449], ["O", 0.7732, 0.9485, 0.4593], ["O", 0.8245, 0.341, 0.4662], ["O", 0.2826, 0.7598, 0.3902], ["Al", 0.571, 0.2889, 0.9895], ["O", 0.9821, 0.04, 0.35], ["Al", 0.9845, 0.7683, 0.6604], ["O", 0.7124, 0.3509, 0.0208], ["O", 0.8672, 0.6866, 0.5901], ["B", 0.3136, 0.0436, 0.7245], ["O", 0.6012, 0.9865, 0.5661], ["O", 0.0873, 0.3868, 0.4408], ["O", 0.2284, 0.0916, 0.3101], ["O", 0.4387, 0.4499, 0.2528], ["Al", 0.0442, 0.1518, 0.982], ["O", 0.9585, 0.2437, 0.3006], ["O", 0.2376, 0.586, 0.5539], ["O", 0.1521, 0.3489, 0.2434], ["B", 0.8337, 0.5806, 0.5891], ["O", 0.243, 0.6272, 0.825], ["O", 0.6758, 0.7344, 0.4367], ["Al", 0.6841, 0.4445, 0.9005], ["O", 0.8997, 0.5568, 0.0268], ["O", 0.7955, 0.1779, 0.9061], ["Al", 0.4695, 0.684, 0.1539], ["B", 0.7214, 0.0167, 0.1155], ["Al", 0.9025, 0.1189, 0.241], ["B", 0.9627, 0.4914, 0.0987], ["O", 0.6384, 0.572, 0.9051], ["O", 0.413, 0.9484, 0.9988], ["B", 0.4459, 0.4627, 0.1212], ["O", 0.0386, 0.5353, 0.1856], ["Al", 0.205, 0.8193, 0.5143], ["B", 0.0579, 0.1695, 0.6218], ["O", 0.5311, 0.159, 0.9987], ["Al", 0.0417, 0.2795, 0.1686], ["O", 0.6382, 0.8223, 0.8711], ["O", 0.6126, 0.974, 0.1167], ["B", 0.1623, 0.5527, 0.793], ["Al", 0.7967, 0.2369, 0.5768], ["B", 0.7663, 0.4368, 0.446], ["O", 0.3351, 0.1452, 0.6883], ["O", 0.9289, 0.8756, 0.5804], ["B", 0.6217, 0.2696, 0.7374], ["O", 0.4327, 0.526, 0.442], ["Al", 0.4843, 0.0953, 0.6144], ["O", 0.0011, 0.2708, 0.9066], ["O", 0.1467, 0.1615, 0.5223], ["O", 0.4079, 0.9802, 0.6971], ["B", 0.3621, 0.8288, 0.3244], ["O", 0.9455, 0.3887, 0.6951], ["Al", 0.8524, 0.3019, 0.963], ["B", 0.8641, 0.7464, 0.2736], ["Al", 0.3219, 0.474, 0.5328], ["B", 0.8981, 0.6676, 0.0066], ["B", 0.3531, 0.4998, 0.3291], ["O", 0.1183, 0.6771, 0.3091], ["B", 0.4014, 0.855, 0.6907], ["O", 0.1198, 0.927, 0.4636], ["O", 0.0438, 0.0722, 0.6817], ["O", 0.5638, 0.1787, 0.7088], ["O", 0.8011, 0.7238, 0.0049], ["O", 0.825, 0.4146, 0.8542], ["O", 0.0605, 0.0448, 0.8891], ["O", 0.7745, 0.0079, 0.8054], ["Al", 0.7917, 0.8058, 0.5155], ["B", 0.1049, 0.0424, 0.7824], ["O", 0.7254, 0.1294, 0.5105], ["O", 0.7518, 0.718, 0.2443], ["O", 0.1226, 0.252, 0.6976], ["O", 0.3781, 0.925, 0.3756], ["Al", 0.382, 0.0639, 0.3488], ["O", 0.6635, 0.4365, 0.3887], ["O", 0.2308, 0.9842, 0.0812], ["O", 0.5903, 0.3364, 0.8339], ["O", 0.4803, 0.3778, 0.0612], ["O", 0.5729, 0.6393, 0.2776], ["O", 0.2537, 0.8242, 0.9674], ["O", 0.4261, 0.5637, 0.0873], ["O", 0.4284, 0.1271, 0.4755], ["O", 0.3999, 0.7886, 0.2246], ["B", 0.5967, 0.8794, 0.6106], ["O", 0.8948, 0.8049, 0.3716], ["B", 0.7067, 0.0237, 0.5096], ["O", 0.9999, 0.7136, 0.9641], ["Al", 0.2513, 0.1044, 0.1563], ["Al", 0.7587, 0.8699, 0.7954], ["O", 0.7801, 0.0121, 0.0124], ["O", 0.1573, 0.1959, 0.0865], ["Al", 0.1274, 0.0603, 0.4109], ["O", 0.3253, 0.3603, 0.6109], ["O", 0.8925, 0.7955, 0.7991], ["O", 0.3011, 0.5933, 0.2804], ["O", 0.5386, 0.7451, 0.038], ["O", 0.7711, 0.0596, 0.2171], ["B", 0.0353, 0.6371, 0.2305], ["Al", 0.4947, 0.0536, 0.0827], ["Al", 0.0582, 0.3469, 0.7922], ["O", 0.9505, 0.3807, 0.09], ["B", 0.2339, 0.6688, 0.3262], ["O", 0.2194, 0.0053, 0.7755], ["Al", 0.9491, 0.9275, 0.4404], ["Al", 0.2502, 0.7681, 0.8244], ["Al", 0.4995, 0.8451, 0.9326], ["O", 0.9518, 0.1641, 0.1029], ["O", 0.0992, 0.7239, 0.5609], ["O", 0.2869, 0.822, 0.6468], ["B", 0.1431, 0.6248, 0.6015], ["Al", 0.9702, 0.3011, 0.4419], ["O", 0.8083, 0.5312, 0.6917], ["O", 0.1447, 0.4548, 0.8396], ["B", 0.1627, 0.3874, 0.352], ["O", 0.0855, 0.5825, 0.6928], ["B", 0.8584, 0.4412, 0.7426], ["O", 0.4054, 0.0976, 0.1978], ["B", 0.6686, 0.7034, 0.3246], ["O", 0.0867, 0.7907, 0.7919], ["Al", 0.5491, 0.5138, 0.3506], ["B", 0.9944, 0.7716, 0.8645], ["O", 0.9445, 0.7031, 0.2015], ["O", 0.9516, 0.2083, 0.5618], ["B", 0.2926, 0.9172, 0.0155], ["B", 0.7816, 0.0693, 0.9069], ["O", 0.4981, 0.8262, 0.6233], ["O", 0.8204, 0.5318, 0.4806], ["O", 0.2719, 0.4306, 0.3853]]}, "run_times": ["r²SCAN and HSE06 on the channel's crystal in our DFT code (8 atoms): 279 s on 16 vCPUs (AMD EPYC).", "melt, quench and vibrations of the glass with PET-MAD, 6 runs (130 atoms): 977 to 2,703 s each on 4 vCPUs (AMD EPYC, Intel Xeon).", "r²SCAN relaxation of the glass in our DFT code, 6 runs (130 atoms): 220 to 573 s each on 16 vCPUs (AMD EPYC, Intel Xeon).", "levels of the glass in our DFT code, once with HSE06 and twice with dielectric-dependent PBE0, 6 runs (130 atoms): 246 to 554 s each on 16 vCPUs (AMD EPYC, Intel Xeon).", "melt and quench of the insulator on the channel with PET-MAD, 10 runs (275 atoms): 902 to 1,653 s each on 16 vCPUs (AMD EPYC, Intel Xeon).", "r²SCAN relaxation of the stack in our DFT code, 10 runs (275 atoms): 171 to 714 s each on 16 vCPUs (AMD EPYC, Intel Xeon)."]}